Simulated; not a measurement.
{"material": "amorphous SiO₂/largely crystalline HfO₂ with an oxide layer of Sc, at 10.9×10¹⁴ cations/cm²", "family": "thinner and thicker dipole layers between amorphous silica and largely crystalline hafnia", "design": {"dopant": "Sc", "codopant": null, "share": 50, "cations": 12}, "added_cations_1e14_per_cm2": {"Sc": 10.88}, "method": "Learned potentials made this structure. NEP89 quenched the two films, and PET-MAD relaxed them, and then, with every mass set to 25 u, melted the middle of the stack at 5000 K, held it at 3200 K for 4.5 ps, cooled it to 1400 K in 9 ps and then to 100 K, and relaxed it. r²SCAN at 500 eV (PAW, Γ point, dipole correction) then relaxed it for up to 12 steps, towards 0.12 eV/Å. Atoms tagged 0 stayed where the potentials put them, and those tagged 2 moved as one body. The undoped stacks' and crystalline oxides' values were calculated beforehand in the DFT code, with the same PAW files. A threshold shift is the vacuum step of a blank, which is the same stack with a layer of HfO₂, less this stack's. The blank's layer has as many cations as this one. What HSE06 adds to the blank is taken from a blank with eight. No cell was tested for whether bonds still join the silica to the hafnia.", "check_against_measurements": "At this dose the method failed its check. With La, Al and Y, mean shifts from the blank were 0.37 V off, where predicting no shift gives 0.29, though the three came out in the measured order. From the stack with no layer, which wasn't the check's zero, they were 0.20 V off. The measured values were interpolated or scaled from other doses, and the other elements and quantities are unchecked at this one. Measured with Sc alone, in other stacks: −0.05 V for a whole film of its oxide, with fixed charge taken out (Adachi et al., ECS Transactions 11(4), 157, 2007).", "limits": "There is no silicon channel, gate metal or fixed charge, and the layer was put at the interface by hand. The potentials have no explicit long-range electrostatics. PET-MAD's energies favour large dipoles more than r²SCAN's do, so it probably exaggerates differences between layers. The slab's free faces can set its gap. The melt's height is fixed by an assumed volume for each oxide, which the added thickness mostly repeats.", "note": "This is one small glass. Its step scatters from glass to glass by 0.6 to 1.2 V, depending on the layer, so only the mean of many is a prediction. A state's shares are as the DFT code divides it among the atoms, and another division would give other shares.", "zero_of_the_shifts": "The blank only adds HfO₂ to HfO₂, which should shift nothing, yet its vacuum step lies 0.41 ± 0.05 V from that of the stack with no layer, for an unknown cause. So the zero of these shifts is unsure by about that much, and those from the blank were mostly more negative than the measured ones. This layer's mean shift is negative from the blank and positive from the stack with no layer, so the calculation doesn't show which way it moves a threshold.", "threshold_shift_of_all_cells_V": {"mean": -0.152, "standard_error": 0.078, "cells": 127, "mean_from_the_stack_with_no_layer": 0.263}, "r2SCAN": {"vacuum_step_hafnia_less_silica_eV": -1.719, "slab_gap_eV": 4.251, "highest_filled_state_shares": {"Si": 0.02, "O": 0.94, "Hf": 0.0, "Sc": 0.04}, "lowest_empty_state_shares": {"Si": 0.0, "O": 0.4, "Hf": 0.59, "Sc": 0.01}, "threshold_shift_V": 0.266, "largest_force_left_eV_per_angstrom": 0.105, "dopants": {"Sc": {"effective_coordination_number": 4.94, "oxygen_bond_angstrom": 2.073, "share_of_its_oxygens_on_Si": 0.38, "share_of_its_oxygens_on_Hf": 0.54}}, "Si_O_Si_bridges": 42, "oxygens_on_one_Si": 12, "O_O_bonds": 0}, "structure_from_the_learned_potentials": {"cell_angstrom": [10.5, 10.5, 30.0], "elements": "Si O O O O Si O Si O O O O O O O O Si O O O O Si Si O Si Si Si Si O O O O O O O O O Si O O O Si Si O O O Si O Si Si Si Si O O Si O O O O O O O Si Si O O Si Si O Si O O O O O O O Hf O O O O O O Hf Hf Hf Hf Hf Hf Hf O O Hf Hf Hf Hf Hf Hf Hf Hf Hf Hf O O O O O Hf O O O Hf O O Hf O O O O O O O O O O O O O Hf O O Hf O O O O O Hf O O O O O O O Sc Sc O O Sc O O Sc O O O O Sc O Sc Sc Sc Sc O Sc O Sc O O O O Sc O", "tags": "000001100110010111111111100010001000000110111110011101001001010011111110221112121112121112222121111112212212211121221112221222122211222211122112111111111111111111111111111111", "positions_angstrom": [[9.438, 1.567, 7.48], [3.667, 6.087, 7.639], [10.252, 8.343, 5.859], [7.912, 2.169, 7.632], [0.241, 3.894, 8.761], [0.732, 8.286, 12.049], [6.783, 5.725, 18.602], [0.986, 3.529, 7.387], [6.335, 0.138, 7.394], [8.48, 3.372, 12.557], [6.231, 3.184, 11.298], [3.45, 8.221, 9.162], [4.907, 9.695, 5.502], [1.31, 2.264, 10.762], [9.073, 8.654, 8.358], [2.447, 1.662, 13.117], [0.717, 5.231, 12.586], [7.01, 5.537, 11.716], [10.316, 5.116, 13.938], [5.534, 9.653, 13.671], [2.166, 8.951, 11.853], [6.419, 6.853, 10.884], [10.219, 1.345, 15.764], [10.212, 9.098, 13.128], [9.801, 4.781, 9.729], [6.342, 1.71, 7.749], [2.511, 9.424, 8.572], [1.383, 8.343, 6.062], [7.191, 10.353, 15.524], [2.467, 2.821, 7.51], [5.47, 8.047, 7.442], [5.261, 2.635, 6.933], [9.273, 0.993, 17.057], [9.355, 0.16, 6.699], [1.267, 4.969, 6.713], [10.402, 2.577, 6.624], [9.43, 6.233, 9.099], [3.481, 10.419, 5.914], [10.253, 1.352, 8.873], [1.718, 10.358, 9.631], [5.457, 6.528, 9.593], [2.72, 5.62, 6.392], [6.326, 9.083, 15.037], [8.39, 4.019, 9.991], [5.704, 1.796, 9.232], [5.508, 0.619, 11.522], [2.397, 2.69, 11.893], [7.583, 8.795, 6.114], [6.082, 9.27, 6.579], [5.261, 2.046, 10.753], [6.319, 0.462, 12.924], [9.145, 7.71, 9.662], [2.229, 6.995, 5.629], [10.146, 0.475, 11.42], [9.071, 9.065, 6.77], [2.196, 9.582, 5.344], [10.434, 5.067, 11.18], [1.453, 8.596, 7.668], [3.56, 4.339, 5.726], [7.695, 7.733, 10.397], [3.37, 10.364, 7.554], [10.325, 8.129, 10.694], [4.518, 7.212, 8.451], [3.714, 2.834, 6.413], [7.869, 10.493, 12.66], [1.974, 4.186, 12.462], [9.478, 0.065, 12.852], [7.59, 4.0, 11.408], [3.628, 3.483, 18.978], [0.611, 0.943, 10.179], [3.788, 2.635, 11.034], [3.457, 1.497, 5.483], [0.362, 9.785, 22.63], [3.867, 2.011, 22.838], [2.064, 3.416, 21.009], [8.227, 0.53, 19.35], [5.599, 8.582, 21.023], [7.365, 0.539, 24.219], [5.659, 0.644, 20.485], [7.361, 9.785, 22.631], [5.547, 3.371, 20.823], [5.616, 5.935, 20.834], [2.148, 5.96, 20.709], [5.613, 6.946, 24.649], [7.35, 4.712, 20.376], [3.865, 0.538, 24.217], [9.192, 2.217, 18.994], [7.291, 9.783, 20.555], [2.191, 7.422, 19.096], [2.114, 8.376, 23.114], [9.114, 3.13, 23.134], [9.112, 4.504, 24.603], [2.115, 1.689, 24.654], [9.079, 6.846, 15.305], [5.614, 8.376, 23.114], [0.464, 9.83, 20.527], [2.049, 2.08, 19.535], [5.43, 2.188, 18.981], [5.651, 7.267, 19.307], [3.85, 4.82, 20.568], [3.933, 10.067, 20.563], [7.363, 5.796, 24.228], [3.863, 5.796, 24.228], [2.14, 8.603, 20.897], [9.113, 6.945, 24.649], [5.612, 9.75, 24.581], [4.06, 8.719, 19.038], [2.112, 4.504, 24.603], [5.615, 3.128, 23.135], [2.825, 9.021, 14.468], [7.07, 8.662, 18.882], [3.611, 0.902, 18.845], [0.363, 5.795, 24.227], [7.204, 7.789, 14.576], [3.862, 4.536, 22.649], [0.364, 0.539, 24.217], [0.625, 8.798, 18.817], [9.161, 5.436, 16.699], [2.481, 8.221, 17.107], [0.363, 4.537, 22.648], [5.613, 4.504, 24.603], [7.364, 4.538, 22.648], [2.209, 0.645, 20.939], [0.364, 2.014, 22.839], [9.116, 9.748, 24.582], [2.112, 6.945, 24.647], [0.537, 7.287, 15.525], [3.864, 7.26, 22.832], [0.363, 7.259, 22.831], [9.114, 8.375, 23.114], [2.39, 5.205, 16.288], [0.822, 5.999, 18.606], [2.116, 3.128, 23.134], [9.115, 1.688, 24.656], [7.363, 7.259, 22.831], [7.366, 2.014, 22.84], [0.311, 1.007, 19.412], [9.152, 8.984, 21.008], [0.341, 4.912, 20.387], [5.617, 1.688, 24.656], [2.115, 9.751, 24.582], [7.72, 5.333, 14.638], [6.012, 0.64, 17.713], [3.859, 9.784, 22.629], [5.447, 5.539, 15.932], [5.385, 3.202, 17.153], [7.103, 4.621, 16.742], [6.06, 1.71, 15.805], [4.033, 0.843, 15.868], [9.004, 8.486, 16.581], [2.586, 0.455, 14.625], [7.396, 3.2, 18.871], [5.366, 8.649, 16.256], [4.207, 9.926, 17.242], [0.456, 3.464, 18.737], [3.992, 6.739, 13.939], [9.72, 1.058, 14.179], [9.063, 5.739, 20.472], [2.577, 7.146, 15.33], [7.679, 2.939, 15.854], [3.838, 8.39, 12.804], [5.964, 6.209, 13.992], [0.56, 4.758, 16.977], [4.092, 4.78, 17.162], [0.979, 0.302, 15.955], [0.5, 8.904, 16.785], [1.151, 6.812, 12.654], [7.824, 9.994, 17.443], [9.183, 3.186, 20.828], [5.563, 7.521, 12.053], [3.936, 6.131, 18.781], [0.052, 2.929, 15.812], [8.91, 3.654, 14.411], [6.084, 1.737, 13.831]]}, "structure_after_r2SCAN": {"cell_angstrom": [10.5, 10.5, 30.0], "elements": "Si O O O O Si O Si O O O O O O O O Si O O O O Si Si O Si Si Si Si O O O O O O O O O Si O O O Si Si O O O Si O Si Si Si Si O O Si O O O O O O O Si Si O O Si Si O Si O O O O O O O Hf O O O O O O Hf Hf Hf Hf Hf Hf Hf O O Hf Hf Hf Hf Hf Hf Hf Hf Hf Hf O O O O O Hf O O O Hf O O Hf O O O O O O O O O O O O O Hf O O Hf O O O O O Hf O O O O O O O Sc Sc O O Sc O O Sc O O O O Sc O Sc Sc Sc Sc O Sc O Sc O O O O Sc O", "tags": "000001100110010111111111100010001000000110111110011101001001010011111110221112121112121112222121111112212212211121221112221222122211222211122112111111111111111111111111111111", "positions_angstrom": [[9.438, 1.567, 7.48], [3.667, 6.087, 7.639], [10.252, 8.343, 5.859], [7.912, 2.169, 7.632], [0.241, 3.894, 8.761], [0.822, 8.256, 11.984], [7.059, 5.444, 18.454], [0.986, 3.529, 7.387], [6.335, 0.138, 7.394], [8.576, 3.268, 12.434], [6.261, 3.112, 11.317], [3.45, 8.221, 9.162], [4.907, 9.695, 5.502], [1.314, 2.244, 10.776], [9.073, 8.654, 8.358], [2.491, 1.634, 13.121], [0.786, 5.205, 12.489], [7.064, 5.465, 11.666], [10.358, 5.098, 13.824], [5.656, 9.499, 13.569], [2.239, 8.97, 11.851], [6.482, 6.797, 10.834], [10.402, 1.183, 15.607], [10.266, 8.987, 13.077], [9.786, 4.774, 9.696], [6.342, 1.71, 7.749], [2.511, 9.424, 8.572], [1.383, 8.343, 6.062], [7.428, 10.152, 15.339], [2.467, 2.821, 7.51], [5.47, 8.047, 7.442], [5.261, 2.635, 6.933], [9.48, 0.818, 16.909], [9.355, 0.16, 6.699], [1.267, 4.969, 6.713], [10.402, 2.577, 6.624], [9.43, 6.233, 9.099], [3.481, 10.419, 5.914], [10.253, 1.352, 8.873], [1.743, 10.362, 9.628], [5.498, 6.505, 9.553], [2.72, 5.62, 6.392], [6.552, 8.893, 14.848], [8.379, 3.995, 9.914], [5.712, 1.8, 9.224], [5.535, 0.527, 11.443], [2.428, 2.642, 11.884], [7.583, 8.795, 6.114], [6.082, 9.27, 6.579], [5.282, 1.992, 10.747], [6.385, 0.32, 12.811], [9.186, 7.711, 9.651], [2.229, 6.995, 5.629], [10.191, 0.388, 11.367], [9.071, 9.065, 6.77], [2.196, 9.582, 5.344], [10.44, 5.038, 11.138], [1.453, 8.596, 7.668], [3.56, 4.339, 5.726], [7.754, 7.711, 10.415], [3.37, 10.364, 7.554], [10.411, 8.113, 10.633], [4.518, 7.212, 8.451], [3.714, 2.834, 6.413], [7.93, 10.366, 12.531], [2.031, 4.156, 12.417], [9.526, -0.057, 12.773], [7.627, 3.921, 11.35], [3.884, 3.198, 18.828], [0.631, 0.933, 10.157], [3.814, 2.58, 11.03], [3.457, 1.497, 5.483], [0.644, 9.482, 22.454], [4.149, 1.708, 22.662], [2.326, 3.113, 20.844], [8.498, 0.244, 19.196], [5.882, 8.274, 20.85], [7.647, 0.236, 24.043], [5.939, 0.337, 20.302], [7.643, 9.481, 22.456], [5.808, 3.072, 20.672], [5.883, 5.642, 20.67], [2.418, 5.663, 20.555], [5.895, 6.642, 24.474], [7.619, 4.423, 20.222], [4.147, 0.234, 24.041], [9.45, 1.939, 18.823], [7.575, 9.47, 20.369], [2.434, 7.14, 18.939], [2.395, 8.073, 22.938], [9.396, 2.826, 22.958], [9.394, 4.2, 24.427], [2.397, 1.386, 24.478], [9.276, 6.625, 15.131], [5.896, 8.072, 22.938], [0.731, 9.542, 20.351], [2.308, 1.787, 19.371], [5.695, 1.908, 18.834], [5.912, 6.981, 19.134], [4.115, 4.538, 20.405], [4.212, 9.778, 20.387], [7.645, 5.492, 24.053], [4.145, 5.493, 24.052], [2.406, 8.308, 20.726], [9.395, 6.641, 24.473], [5.894, 9.447, 24.405], [4.337, 8.439, 18.87], [2.393, 4.2, 24.427], [5.897, 2.824, 22.959], [3.001, 8.81, 14.448], [7.325, 8.384, 18.686], [3.876, 0.614, 18.687], [0.645, 5.492, 24.051], [7.412, 7.603, 14.355], [4.144, 4.232, 22.473], [0.646, 0.236, 24.041], [0.888, 8.538, 18.641], [9.35, 5.224, 16.536], [2.736, 7.96, 16.985], [0.644, 4.234, 22.472], [5.895, 4.2, 24.427], [7.646, 4.234, 22.472], [2.48, 0.351, 20.766], [0.646, 1.71, 22.663], [9.398, 9.445, 24.406], [2.394, 6.642, 24.472], [0.758, 7.017, 15.433], [4.146, 6.956, 22.656], [0.645, 6.955, 22.655], [9.396, 8.071, 22.938], [2.591, 4.943, 16.154], [1.048, 5.737, 18.477], [2.398, 2.824, 22.958], [9.397, 1.384, 24.48], [7.645, 6.955, 22.655], [7.648, 1.71, 22.664], [0.563, 0.732, 19.266], [9.43, 8.674, 20.835], [0.602, 4.609, 20.232], [5.898, 1.385, 24.48], [2.397, 9.447, 24.407], [7.833, 5.13, 14.554], [6.262, 0.381, 17.544], [4.141, 9.481, 22.453], [5.592, 5.36, 15.834], [5.638, 2.965, 17.022], [7.296, 4.424, 16.58], [6.264, 1.484, 15.686], [4.208, 0.629, 15.769], [9.259, 8.304, 16.381], [2.792, 0.272, 14.484], [7.649, 2.903, 18.742], [5.626, 8.424, 16.081], [4.413, 9.646, 17.068], [0.705, 3.19, 18.562], [4.117, 6.509, 13.809], [9.796, 0.95, 14.068], [9.328, 5.442, 20.329], [2.788, 6.862, 15.248], [7.886, 2.726, 15.709], [3.895, 8.197, 12.735], [6.097, 6.023, 13.886], [0.745, 4.548, 16.822], [4.286, 4.486, 17.024], [1.152, 0.127, 15.758], [0.748, 8.68, 16.599], [1.276, 6.765, 12.53], [8.056, 9.753, 17.266], [9.467, 2.9, 20.677], [5.63, 7.442, 12.001], [4.19, 5.852, 18.627], [0.248, 2.765, 15.645], [9.065, 3.476, 14.28], [6.161, 1.589, 13.726]]}, "run_times": ["melt and quench of 2 cells with the learned potential PET-MAD, 64 runs (174 atoms): 2,165 to 7,647 s each on 4 vCPUs (AMD EPYC, Intel Xeon).", "r²SCAN relaxation, 128 runs (174 atoms): 92 to 1,336 s each on 16 vCPUs (AMD EPYC, Intel Xeon).", "HSE06 single point, 4 runs (174 atoms): 486 to 856 s each on 16 vCPUs (AMD EPYC, Intel Xeon)."]}